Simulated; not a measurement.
{"property": "adsorption energy beyond DFT", "adsorbate": "NH3", "adsorbate_name": "ammonia", "adsorbate_formula": "H3N", "surface": "graphite(0001)", "series": ["Adsorption of the hydrides of C, N, O and F on graphite(0001), changing the element", "Adsorption of NHx on graphite(0001), changing the number of H", "Adsorption of NH3 on layered materials, changing the material"], "definition": "The energy of the slab with one adsorbate, less those of the relaxed clean slab and the free adsorbate, so that a negative one means binding. It has no zero-point, thermal or spin–orbit term.", "slab": "The slab was cut from the bulk crystal, with 3 sheets. The lowest 2 are held. Its cell has 150 C, and one adsorbate on one side, which is 0.77 per nm².", "structures": "A value beyond DFT is from single points on r²SCAN+rVV10's lattice and structures, and not at its own minimum. The structure with the adsorbate is the lowest found in which it stays whole, from poses that learned potentials proposed. No atom of it is within bonding distance of the surface, and it has no ordinary hydrogen bond.", "methods": {"RPA": "Exact exchange and the RPA's correlation on PBEsol's orbitals, with PAW, cutoffs of 570 eV for the orbitals and 200 eV for the response, and the DFT code's own corrections for that cutoff and for the mesh. It takes the whole slab, without spin, in a cell 24 Å high, with a shifted 2×2 mesh, and the free adsorbate in a box. The slab has Fermi–Dirac smearing of 0.1 eV.", "the functionals": "Plane-wave PAW DFT, with a dipole correction and Gaussian smearing of 0.2 eV, extrapolated to none. r²SCAN+rVV10 relaxed the slabs at a cutoff of 570 eV with a shifted 3×3 mesh. rev-vdW-DF2 and RPBE-D3 are self-consistent single points on those structures, at 510 eV. D3 is the dftd3 library's, with zero damping for RPBE. The free adsorbate is in a box, at Γ with 0.01 eV of smearing. The DFT code's cutoffs are the middle of a smooth edge, and its single points have its search for lower electronic states. The slab's runs have no spin."}, "known_errors": {"beyond DFT": "Against 7 measured energies of small molecules on graphite, RPA erred by 0.07 eV (24%) on average, nearly all by binding too weakly, which met our marks; r²SCAN+rVV10 erred by 0.01 eV (4%) in the same cases. In tests of convergence alone, a finer mesh or a higher response cutoff moved the RPA by 0.01 eV (1%) on average.", "the functionals": "Against 9 measured energies of hydrocarbons, N₂ and CO on graphite or graphene, r²SCAN+rVV10 passed our check. It missed them by 0.01 eV on average (3% of their mean), and changes between like cases by 0.02 eV (7%). The other methods' errors in the energies were 6% in rev-vdW-DF2 and 6% in RPBE-D3. In 76 adsorptions of molecules on silicon and, less often, its oxide and nitride, mostly weak ones, the mean differences from our values corrected to CCSD(T) were 8% (0.05 eV) for r²SCAN+rVV10, 10% for rev-vdW-DF2, 12% for ωB97M-V, 15% for RPBE-D3 and 17% for HSE06-D3. In 70 random cases, two searches that were at least as thorough as this one differed by over 0.05 eV in five (by up to 1.2 eV, or about 50%), and in a sixth only one of them found a minimum with the molecule whole. So a lower structure is missed in a few per cent or more. In 25 cases, 1.3 to 2 times the area moved the energy by 0.02 eV on average (1%), and 0.19 at most. In 27 cases on nine crystalline faces, a slab half as thick again moved it by 0.01 eV on average (1%) and 0.08 at most, but on rutile TiO₂(110) the thickness moved it by up to 0.3 eV (12%)."}, "adsorption_energy_eV": {"RPA": -0.09, "r²SCAN+rVV10": -0.15, "rev-vdW-DF2": -0.13, "RPBE-D3": -0.15}, "agreement": "All the methods agree on the sign.", "structure": {"about": "In Å, from the slab's nearest atom, with z along the outward normal.", "cell_ang": [[12.274, 0.0, 0.0], [-6.137, 10.629, 0.0], [0.0, 0.0, 24.0]], "adsorbate": ["N 0.95 0.27 3.21", "H 0.05 0.52 2.81", "H 0.88 0.47 4.20", "H 1.63 0.92 2.83"], "nearest_atoms_of_the_slab": ["C 0.00 0.00 0.00", "C 1.23 0.71 0.00", "C 2.45 0.00 0.00", "C -1.23 0.71 0.01", "C 1.23 2.13 0.01", "C 0.00 -1.42 0.01", "C -1.23 2.13 0.01", "C 3.68 0.71 0.01", "C 2.45 2.84 0.01", "C 0.00 2.84 0.01", "C 3.68 2.13 0.01", "C 2.45 -1.42 0.01", "C -2.46 0.00 0.01"]}, "run_times": ["the RPA on PBEsol's orbitals, in the DFT code, 2 runs (150 to 154 atoms): 286 to 290 s each on one H200.", "the RPA on PBEsol's orbitals, for the free adsorbate, in the DFT code (4 atoms): 13 s on one H100."]}